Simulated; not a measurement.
{"formula": "Zn2TiO4", "space_group": "P4_322", "property": "point defect", "of": {"defect": "interstitial Zn"}, "method": {"name": "r²SCAN supercell at one k-point, searched from several starting structures in PBEsol, relaxed in VASP, given its energies by single points in our DFT code, corrected for its size, and set against HSE06's band edges", "program": "VASP 6.6.1 for the supercells' structures, with our DFT code for their energies, our DFT code for the band edges and the permittivity, and pydefect 0.10.1 for the correction", "known_error": "This sort of defect wasn't checked systematically, but donors' levels deeper than 0.1 eV were 0.4 eV from measured ones on average, and anion vacancies' 0.6 eV; formation energies were 0.5 eV off for Schottky and Frenkel pairs, nearly all in halides, and a like calculation of neutral oxygen vacancies was 0.8 eV off. All those tests but the oxygen vacancies' had VASP's energies for the supercells, and not our DFT code's. The cells weren't relaxed again in our DFT code, which would usually change the energies only slightly. A capture's relaxation and emission peak are more sensitive to that."}, "notes": ["Charges from +2 to 0 were calculated, in a supercell of 112 atoms whose images lie 11.9 Å apart. There, at one mean-value k-point, away from Γ, VASP relaxed six defect structures with PBEsol, and then, with r²SCAN, the best at each charge that the defect held. A relaxation stops, often at its first step in the second functional, once it is predicted to gain under 4 meV more in the first or 8 meV in the second, and that gain is counted. One that runs out of steps may have up to 50 meV left. The size correction (after Kumagai and Oba) uses a static permittivity of 20 to 27 by axis.", "Only its likeliest places were calculated, so a lower one may have been missed. Only the nearest neighbours are listed, so longer bonds may be left out. In such a compound of Ti, HSE06's gap may be too wide as well as too narrow, and the levels' depths err with it. The edges' error also passes into the formation energies of charged states, and of those with a shallow or localised carrier.", "The remaining notes are on the crystal's structure and ground state.", "The gap in r²SCAN is typically 20 to 30% too narrow, by our tests."], "caution": "Some of these results are doubtful; see the notes after them.", "structure": {"cell": {"a": 5.999, "c": 8.38}, "sites": [["Zn", "4a", 0, 0.2432, 0], ["Zn", "4c", 0.2534, 0.2534, 0.625], ["Ti", "4b", 0.5, 0.2376, 0], ["O", "8d", 0.0244, 0.2646, 0.2503], ["O", "8d", 0.265, 0.4844, 0.0168]], "relaxed_in": "r²SCAN", "starting_structure": "a measured one from the Crystallography Open Database"}, "values": {"host_band_gap_eV": 4.16, "stable_charges": [2, 1, 0], "further_charges_may_be_stable": true, "transition_levels": [{"charges": "+2/+1", "above_valence_band_eV": 3.47, "below_conduction_band_eV": 0.69, "kind": "electron localised at the defect"}, {"charges": "+1/0", "above_valence_band_eV": null, "below_conduction_band_eV": null}], "formation_energy_with_fermi_level_at_valence_band_top_eV": {"+2": -3.73, "+1": -0.27, "0": null}, "formation_energy_with_fermi_level_in_mid_gap_eV": 0.43, "growth_for_these_energies": {"favours_the_defect": "most", "chemical_potentials_from_elements_at_0_K_eV": {"Zn": 0.0}, "in_equilibrium_with": ["the phases into which the crystal would decompose, in its place", "elemental Zn"]}, "opposite_growth": {"chemical_potentials_from_elements_at_0_K_eV": {"Zn": -2.17}, "in_equilibrium_with": ["the phases into which the crystal would decompose, in its place", "O₂ gas at 1000 K and 1 bar", "solid ZnO from the Materials Project"], "adds_to_formation_energy_eV": 2.17}, "unpaired_electrons": {"+2": 0, "+1": 1}, "capture_of_a_carrier": {"charge_before": 1, "captures": "hole", "zero_phonon_line_eV": 3.47, "relaxation_energy_eV": 0.77, "mean_phonon_energy_meV": 69, "huang_rhys_factor": 11.2, "classical_barrier_to_nonradiative_capture_eV": 2.34, "emission_peak_if_radiative_eV": 2.69, "emission_width_at_300_K_eV": 0.58}}, "ground_state": {"method": "r²SCAN", "program": "our DFT code", "energy_above_hull_meV_per_atom": 13, "magnetic_order": "none"}, "notes_on_the_results": {"notes": ["Aligned by the mean electrostatic potential, HSE06's valence-band top lies 0.85 eV below r²SCAN's, and its conduction-band bottom 0.54 eV above r²SCAN's, whose gap is 2.76 eV with the supercell's settings. Unless it is said below, a deep level stays put while those edges move, so its depth changes by that edge's shift.", "The formation energies and levels are from single points in our DFT code with r²SCAN, at the same k-point, on the structures that VASP relaxed: the perfect cell's and the defect's at a charge of +2, and also as the trapped electron distorts it. The elements' energies are our DFT code's too, as the chemical potentials are. The structures, the spins, the orbitals that decide which states count, the band masses and the relaxation that follows a capture are VASP's. So are r²SCAN's own gap and band edges above, and the energy by which the perfect crystal traps a carrier, which therefore compares only roughly with the energies here.", "At the level (+2/+1) the electron is localised on a single Ti (one with 6 O neighbours). Its energy is taken from the orbital that it fills, in the distorted cell with that orbital empty, since r²SCAN would spread it out, and moves with the conduction-band bottom from r²SCAN to HSE06. The level (+1/0) isn't given: a further electron may well be held like the one before it, but this method can't show how deeply. It isn't known whether the defect can turn negative.", "At a charge of +2, it has 4 O at 1.90 to 1.96 Å. At a charge of +1 the defect has the localised electron. 60% of its orbital is on one Ti, with 22% on another Ti nearby. The first Ti's 6 bonds to O, of 1.87 to 2.09 Å, lengthen by between 0.01 and 0.10 Å.", "These energies put the crystal 13 meV per atom above its competing phases of other formulas, which is within the functional's error, so it is taken as level with them, which narrows the chemical potentials' range or fixes them.", "At a charge of +1 the defect can capture a hole from the valence-band top, which frees 3.47 eV. The atoms then move, by 1.9 amu^½ Å in mass-weighted distance, and give 0.77 eV to phonons, so the emission peaks at 2.69 eV. Of that relaxation, 0.29 eV is the correction for the cell's size, mostly for the ions' polarisation beyond it. The motion and its forces are only those within the cell. By the forces that set off that motion, the phonons' mean energy is 69 meV, and so the Huang–Rhys factor is 11. That makes the band 0.54 eV wide at half its height in the cold, and 0.58 eV at 300 K. The two states' parabolas cross 2.3 eV up, which is the classical barrier to capture without light. Any error in HSE06's gap passes into these energies. Stiff modes rule the phonons' mean energy, so the Huang–Rhys factor is a lower bound. The hole is taken from its band's edge, though by this method it first traps itself in this crystal, by 0.47 eV, which would lower the zero-phonon line by as much. In our tests in GaN, this method's emission peaks were 0.15 to 0.9 eV too low.", "By this method an electron also traps itself in the perfect crystal, by 0.32 eV, so no more than the rest of its depth binds it to the defect.", "These numbers aren't settled, and are only for information. With the Fermi level at the valence-band top, the formation energy came out at 3.85 eV or less at a charge of 0. A bound isn't a run's energy, but that of the next charge with a weakly bound carrier added.", "O₂ is taken as no richer than at 1000 K and 1 bar, and all else is at 0 K. With the Fermi level less than 1.87 eV above the valence-band top its energy is below zero, so it would form until it had pushed the Fermi level back."]}, "run_times": {"this_property": ["Our DFT code, r²SCAN single point, 4 runs: from 11 s (28 atoms, 36 k-points) to 2.0 min (112 atoms, 1 k-point) on 4 vCPUs, summing to 3.8 min.", "Our DFT code, HSE06 single point with band energies (28 atoms, 32 k-points, bands at 3 k-points): 2.1 min on 16 vCPUs (AMD EPYC).", "Our DFT code, r²SCAN single point with band energies, 2 runs (28 atoms, 64 k-points): 30 s (bands at 4 k-points) and 40 s (bands at 14 k-points) on 4 vCPUs.", "Our DFT code, r²SCAN DFPT Γ-point phonons, permittivity and Born charges with their ground state (28 atoms, 64 k-points, further k-points of its own for the field's response): 11 min on 4 vCPUs (Intel Xeon Platinum 8259CL).", "pydefect, finite-size charge corrections, 14 runs: 2 to 5 s each on 4 vCPUs (AMD EPYC), summing to 40 s.", "Its runs, timed or not, include those on the perfect crystal, and any on an element, but not those behind its hull of competing phases."]}}